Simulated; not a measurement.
{"material": "amorphous La₀.₉Hf₀.₁O₁.₅₅ on Si", "family": "amorphous insulators on silicon, germanium and other cubic channels", "design": {"channel": "Si", "host": "La", "guest": "Hf", "share": 0.1, "nitrogen": 0}, "what": "one periodic stack of amorphous La₀.₉Hf₀.₁O₁.₅₅ and Si(001), with two interfaces", "formula": "Hf4La36O78Si88", "method": "A stack is periodic, with two abrupt interfaces on Si(001), and has no native oxide, interlayer, hydrogen or fixed charge. The insulator has just enough extra anions to take the electrons of the faces' cut bonds. The insulator was melted and quenched between the faces by the learned potential PET-MAD, with every mass set to 25 u, under restraints that keep the channel whole, its back bonds free of anions, the anions apart and the film unpolarised. Then r²SCAN relaxed it for up to about eight steps at one k-point, with the channel's inner planes held, and lined up the two sides by the potentials at their atoms. The insulator's edges are medians over 6 cells of the glass alone, which PET-MAD quenched and r²SCAN relaxed. They are from PBE0 with 1/ε∞ of exact exchange, in one snapshot of PET-MAD's zero-point and 300 K vibrations. The channel's edges are HSE06's at r²SCAN's lattice, with the valence edge raised as spin–orbit coupling raises r²SCAN's. The code is our DFT code, but for the channel's lattice and spin–orbit shift and the glass's ε∞, which are VASP's.", "check_against_measurements": {"summary": "This method failed its check, against internal photoemission from one group on 12 channels and photoemission from seven groups on silicon. Between channels, a change in the insulator's conduction edge over the channel's valence edge was 0.68 eV off (root mean square), where 0.5 was allowed and predicting no change gives 0.70. A change of insulator was 0.69 eV off for electrons, against 0.64, and 0.87 for holes, against 0.92. Without silica, both were about twice as far off as predicting no change. Against internal photoemission, the conduction edges of insulators other than silica lay 0.5 eV too low on silicon, on average, and 0.5 eV too high on germanium. Barriers for holes were 0.7 eV too high on average, and Al₂O₃'s and HfO₂'s on silicon 0.9 to 2.3 eV too high. Nine of the alloy channels weren't compared, SiGe among them. The channel's gap, which the barrier for electrons subtracts, is unchecked, as are the density, the permittivity and the bonds.", "properties": {}}, "caveats": ["The potential feels no long-range field, and it sets where the ions near the interface end up, and so the interface's dipole. Melting eight pairs again in r²SCAN moved their mean barriers by up to 0.7 eV, and the standard errors leave that out.", "A stack has a gap if r²SCAN gives it over 0.3 eV at its one k-point. The others are averaged in, and the mean is unsound if they are the majority.", "By our own rule, a cell is partly crystallised if its cations' strongest Bragg peak is over half a perfect crystal's. Glassy ones have 0.15 to 0.4 of it, and some lie between.", "The hybrid's gaps of these glasses can miss those of real films by about 2 eV either way. Silica's is 9.9 eV against a measured 8.9 (Afanas'ev and Stesmans, 2000)."], "against_photoemission": "This very pair wasn't compared. In the check's AlLaO₃ on Si, the insulator's conduction edge over the channel's valence edge is within 0.1 eV of one group's measured value, and the barrier for holes is 0.36 eV above what follows from that group's gap of the insulator. In the check's LaLuO₃ on Si, the insulator's conduction edge over the channel's valence edge is 0.12 eV below one group's measured value, and the barrier for holes is 0.21 eV above what follows from that group's gap of the insulator. In the check's LaScO₃ on Si, the insulator's conduction edge over the channel's valence edge is 0.18 eV below one group's measured value, and the barrier for holes is within 0.1 eV of what follows from that group's gap of the insulator. This design may miss by another amount.", "this_stack": {"electron_barrier_ev": 1.96, "hole_barrier_ev": 2.081, "r2scan_gap_at_one_k_point_ev": 1.14}, "mean_of_all_stacks": {"electron_barrier_ev": 1.825, "hole_barrier_ev": 2.216, "percent_with_a_gap": 100.0}, "partly_crystallised": false, "strongest_bragg_peak_of_the_cations": 0.29, "mean_atom_of_the_channel_faces": {"bonds_to_insulator_anions": 2.0, "bonds_to_insulator_cations": 0.0, "bonds_along_the_face": 0.0, "share_with_under_four_bonds": 0.0}, "largest_force_left_ev_angstrom": 0.095, "quench_ps": 14.7, "structure_from_learned_potential": {"lattice_angstrom": [[10.88, 0.0, 0.0], [0.0, 10.88, 0.0], [0.0, 0.0, 31.44]], "sites_fractional": [["Si", 0.9883, 0.9858, 0.4324], ["Si", 0.2752, 0.2743, 0.4402], ["Si", 0.0243, 0.5307, 0.4341], ["Si", 0.2447, 0.7362, 0.4318], ["Si", 0.516, 0.0327, 0.4324], ["Si", 0.7362, 0.2386, 0.4323], ["Si", 0.4784, 0.4883, 0.4354], ["Si", 0.7819, 0.7737, 0.4355], ["Si", 0.1295, 0.3776, 0.3941], ["Si", 0.3731, 0.1363, 0.3907], ["Si", 0.1307, 0.8778, 0.3902], ["Si", 0.3762, 0.6222, 0.3885], ["Si", 0.6242, 0.3818, 0.3916], ["Si", 0.8787, 0.1281, 0.3903], ["Si", 0.626, 0.8762, 0.3938], ["Si", 0.8803, 0.6316, 0.3902], ["Si", 0.0045, 0.2542, 0.348], ["Si", 0.253, 0.0046, 0.3471], ["Si", 0.0042, 0.7539, 0.3459], ["Si", 0.2487, 0.4985, 0.3463], ["Si", 0.5027, 0.2546, 0.3465], ["Si", 0.75, 0.0008, 0.3475], ["Si", 0.503, 0.7519, 0.3477], ["Si", 0.752, 0.5035, 0.3477], ["Si", 0.125, 0.125, 0.3028], ["Si", 0.375, 0.375, 0.3028], ["Si", 0.125, 0.625, 0.3028], ["Si", 0.375, 0.875, 0.3028], ["Si", 0.625, 0.125, 0.3028], ["Si", 0.875, 0.375, 0.3028], ["Si", 0.625, 0.625, 0.3028], ["Si", 0.875, 0.875, 0.3028], ["Si", 0.0, 0.0, 0.2595], ["Si", 0.25, 0.25, 0.2595], ["Si", 0.0, 0.5, 0.2595], ["Si", 0.25, 0.75, 0.2595], ["Si", 0.5, 0.0, 0.2595], ["Si", 0.75, 0.25, 0.2595], ["Si", 0.5, 0.5, 0.2595], ["Si", 0.75, 0.75, 0.2595], ["Si", 0.125, 0.375, 0.2163], ["Si", 0.375, 0.125, 0.2163], ["Si", 0.125, 0.875, 0.2163], ["Si", 0.375, 0.625, 0.2163], ["Si", 0.625, 0.375, 0.2163], ["Si", 0.875, 0.125, 0.2163], ["Si", 0.625, 0.875, 0.2163], ["Si", 0.875, 0.625, 0.2163], ["Si", 0.0, 0.25, 0.173], ["Si", 0.25, 0.0, 0.173], ["Si", 0.0, 0.75, 0.173], ["Si", 0.25, 0.5, 0.173], ["Si", 0.5, 0.25, 0.173], ["Si", 0.75, 0.0, 0.173], ["Si", 0.5, 0.75, 0.173], ["Si", 0.75, 0.5, 0.173], ["Si", 0.125, 0.125, 0.1298], ["Si", 0.375, 0.375, 0.1298], ["Si", 0.125, 0.625, 0.1298], ["Si", 0.375, 0.875, 0.1298], ["Si", 0.625, 0.125, 0.1298], ["Si", 0.875, 0.375, 0.1298], ["Si", 0.625, 0.625, 0.1298], ["Si", 0.875, 0.875, 0.1298], ["Si", 0.0014, 0.9996, 0.0858], ["Si", 0.2506, 0.2507, 0.0869], ["Si", 0.0025, 0.4965, 0.0853], ["Si", 0.2524, 0.7486, 0.0848], ["Si", 0.5021, 0.9974, 0.0856], ["Si", 0.7555, 0.2464, 0.0848], ["Si", 0.5015, 0.4995, 0.086], ["Si", 0.7504, 0.7486, 0.0879], ["Si", 0.1289, 0.3718, 0.0407], ["Si", 0.3775, 0.1271, 0.0443], ["Si", 0.1259, 0.8742, 0.0422], ["Si", 0.3785, 0.6233, 0.0403], ["Si", 0.6319, 0.3759, 0.0433], ["Si", 0.8841, 0.1249, 0.0391], ["Si", 0.6302, 0.8701, 0.0426], ["Si", 0.8731, 0.6237, 0.0451], ["Si", 0.0374, 0.2249, 0.9944], ["Si", 0.242, 0.0144, 0.0015], ["Si", 0.9793, 0.7613, 0.0023], ["Si", 0.2713, 0.4779, 0.9973], ["Si", 0.4881, 0.2699, 0.0024], ["Si", 0.7723, 0.9764, 0.9998], ["Si", 0.5329, 0.7211, 0.9991], ["Si", 0.7469, 0.5095, 0.9992], ["O", 0.429, 0.6264, 0.8802], ["O", 0.5711, 0.1487, 0.5943], ["O", 0.1095, 0.9667, 0.6802], ["La", 0.3944, 0.3534, 0.9049], ["Hf", 0.5869, 0.6138, 0.9112], ["La", 0.7757, 0.6699, 0.8057], ["O", 0.4659, 0.0098, 0.4811], ["O", 0.5873, 0.5591, 0.7965], ["La", 0.2863, 0.459, 0.7985], ["O", 0.5737, 0.3714, 0.5524], ["O", 0.9488, 0.1226, 0.5569], ["O", 0.3311, 0.8333, 0.6504], ["La", 0.389, 0.0396, 0.6234], ["La", 0.576, 0.5361, 0.7169], ["O", 0.4718, 0.7155, 0.725], ["O", 0.0739, 0.7041, 0.6865], ["O", 0.7749, 0.2811, 0.4805], ["La", 0.9232, 0.8519, 0.6988], ["O", 0.6455, 0.3341, 0.6963], ["O", 0.0836, 0.8552, 0.7626], ["O", 0.8265, 0.414, 0.7694], ["O", 0.8956, 0.0669, 0.8859], ["O", 0.8258, 0.0042, 0.7399], ["O", 0.0201, 0.6974, 0.958], ["La", 0.7085, 0.9952, 0.6194], ["O", 0.4485, 0.8905, 0.5676], ["O", 0.2267, 0.5118, 0.9491], ["Hf", 0.973, 0.3755, 0.8095], ["La", 0.6024, 0.8889, 0.7259], ["La", 0.2425, 0.983, 0.5144], ["O", 0.0317, 0.2128, 0.7005], ["O", 0.0391, 0.0341, 0.4781], ["O", 0.8771, 0.8697, 0.9862], ["La", 0.0173, 0.4953, 0.9129], ["O", 0.7444, 0.7228, 0.4818], ["O", 0.3058, 0.7824, 0.4764], ["La", 0.1113, 0.1225, 0.8908], ["La", 0.6079, 0.1612, 0.5244], ["La", 0.7828, 0.0328, 0.8179], ["O", 0.1422, 0.1177, 0.9817], ["O", 0.5383, 0.2246, 0.9562], ["O", 0.5441, 0.0466, 0.6798], ["La", 0.265, 0.7733, 0.9166], ["La", 0.8184, 0.2195, 0.7225], ["Hf", 0.0784, 0.7372, 0.8135], ["O", 0.1211, 0.3896, 0.8547], ["O", 0.2032, 0.0241, 0.5862], ["O", 0.7201, 0.6972, 0.8836], ["O", 0.224, 0.2157, 0.484], ["O", 0.0001, 0.2757, 0.9472], ["O", 0.6358, 0.1798, 0.7757], ["O", 0.1817, 0.0676, 0.8262], ["O", 0.8038, 0.6873, 0.7312], ["La", 0.4991, 0.0175, 0.9242], ["La", 0.4597, 0.7574, 0.8152], ["O", 0.3232, 0.9474, 0.9653], ["O", 0.4972, 0.7611, 0.9505], ["La", 0.0276, 0.1144, 0.6297], ["O", 0.8151, 0.1654, 0.647], ["O", 0.7051, 0.973, 0.5394], ["O", 0.943, 0.1973, 0.7959], ["O", 0.1352, 0.6343, 0.4467], ["La", 0.1623, 0.6149, 0.5273], ["La", 0.1009, 0.0772, 0.7574], ["O", 0.9778, 0.4904, 0.481], ["La", 0.2135, 0.3348, 0.697], ["La", 0.9585, 0.5347, 0.7131], ["La", 0.77, 0.2355, 0.9203], ["La", 0.6943, 0.3462, 0.6219], ["O", 0.6287, 0.1326, 0.4431], ["O", 0.1143, 0.9221, 0.91], ["O", 0.6184, 0.6645, 0.5581], ["O", 0.4037, 0.9289, 0.7681], ["O", 0.4256, 0.3259, 0.8322], ["La", 0.9122, 0.9244, 0.5347], ["La", 0.6435, 0.3556, 0.8231], ["O", 0.3958, 0.4253, 0.7347], ["O", 0.1168, 0.4033, 0.5607], ["O", 0.9843, 0.5912, 0.7992], ["O", 0.1031, 0.4536, 0.653], ["La", 0.1371, 0.8077, 0.6171], ["O", 0.9291, 0.9186, 0.616], ["O", 0.8603, 0.3854, 0.8628], ["O", 0.6616, 0.8208, 0.6572], ["O", 0.3162, 0.6084, 0.5782], ["O", 0.3803, 0.3803, 0.4524], ["O", 0.3443, 0.2507, 0.645], ["O", 0.1159, 0.827, 0.5379], ["O", 0.6435, 0.1549, 0.8694], ["La", 0.0005, 0.2782, 0.5131], ["O", 0.8523, 0.4744, 0.651], ["O", 0.3822, 0.3742, 0.9875], ["O", 0.8837, 0.8828, 0.4483], ["O", 0.2547, 0.6819, 0.795], ["O", 0.9181, 0.8328, 0.8309], ["La", 0.3835, 0.0932, 0.8201], ["O", 0.3437, 0.155, 0.8966], ["La", 0.4968, 0.7139, 0.618], ["La", 0.5428, 0.7999, 0.5096], ["La", 0.3815, 0.41, 0.5909], ["O", 0.1065, 0.4093, 0.7613], ["O", 0.406, 0.9, 0.8704], ["La", 0.7125, 0.5137, 0.5183], ["O", 0.597, 0.4341, 0.8992], ["O", 0.2897, 0.182, 0.7524], ["O", 0.0166, 0.6404, 0.5827], ["O", 0.8163, 0.4556, 0.9583], ["O", 0.8536, 0.396, 0.5659], ["O", 0.6336, 0.608, 0.9813], ["O", 0.7138, 0.0263, 0.9559], ["Hf", 0.9879, 0.4759, 0.6038], ["La", 0.2655, 0.8018, 0.7215], ["O", 0.5143, 0.5004, 0.6383], ["La", 0.9212, 0.8503, 0.9045], ["La", 0.4862, 0.2115, 0.7207], ["O", 0.533, 0.5623, 0.4752], ["O", 0.0991, 0.6867, 0.8758], ["O", 0.6548, 0.8548, 0.8009]]}, "structure_after_r2scan": {"lattice_angstrom": [[10.88, 0.0, 0.0], [0.0, 10.88, 0.0], [0.0, 0.0, 31.44]], "sites_fractional": [["Si", 0.9838, 0.986, 0.4323], ["Si", 0.2701, 0.2739, 0.4385], ["Si", 0.0223, 0.5256, 0.4325], ["Si", 0.24, 0.7328, 0.4309], ["Si", 0.5134, 0.0315, 0.4308], ["Si", 0.7321, 0.2381, 0.4307], ["Si", 0.4741, 0.487, 0.4331], ["Si", 0.778, 0.7713, 0.4349], ["Si", 0.1275, 0.376, 0.3922], ["Si", 0.3704, 0.1356, 0.3898], ["Si", 0.1278, 0.8782, 0.3905], ["Si", 0.3731, 0.6226, 0.3871], ["Si", 0.6217, 0.3812, 0.3903], ["Si", 0.8768, 0.1283, 0.3897], ["Si", 0.6236, 0.8745, 0.3933], ["Si", 0.8777, 0.6297, 0.39], ["Si", 0.003, 0.2526, 0.347], ["Si", 0.2513, 0.0031, 0.3468], ["Si", 0.0028, 0.7528, 0.346], ["Si", 0.2474, 0.4977, 0.3454], ["Si", 0.5012, 0.2531, 0.3459], ["Si", 0.7488, 0.9995, 0.3472], ["Si", 0.5019, 0.7511, 0.3469], ["Si", 0.751, 0.5026, 0.3471], ["Si", 0.125, 0.125, 0.3028], ["Si", 0.375, 0.375, 0.3028], ["Si", 0.125, 0.625, 0.3028], ["Si", 0.375, 0.875, 0.3028], ["Si", 0.625, 0.125, 0.3028], ["Si", 0.875, 0.375, 0.3028], ["Si", 0.625, 0.625, 0.3028], ["Si", 0.875, 0.875, 0.3028], ["Si", 0.0, 0.0, 0.2595], ["Si", 0.25, 0.25, 0.2595], ["Si", 0.0, 0.5, 0.2595], ["Si", 0.25, 0.75, 0.2595], ["Si", 0.5, 0.0, 0.2595], ["Si", 0.75, 0.25, 0.2595], ["Si", 0.5, 0.5, 0.2595], ["Si", 0.75, 0.75, 0.2595], ["Si", 0.125, 0.375, 0.2163], ["Si", 0.375, 0.125, 0.2163], ["Si", 0.125, 0.875, 0.2163], ["Si", 0.375, 0.625, 0.2163], ["Si", 0.625, 0.375, 0.2163], ["Si", 0.875, 0.125, 0.2163], ["Si", 0.625, 0.875, 0.2163], ["Si", 0.875, 0.625, 0.2163], ["Si", 0.0, 0.25, 0.173], ["Si", 0.25, 0.0, 0.173], ["Si", 0.0, 0.75, 0.173], ["Si", 0.25, 0.5, 0.173], ["Si", 0.5, 0.25, 0.173], ["Si", 0.75, 0.0, 0.173], ["Si", 0.5, 0.75, 0.173], ["Si", 0.75, 0.5, 0.173], ["Si", 0.125, 0.125, 0.1298], ["Si", 0.375, 0.375, 0.1298], ["Si", 0.125, 0.625, 0.1298], ["Si", 0.375, 0.875, 0.1298], ["Si", 0.625, 0.125, 0.1298], ["Si", 0.875, 0.375, 0.1298], ["Si", 0.625, 0.625, 0.1298], ["Si", 0.875, 0.875, 0.1298], ["Si", 0.9993, 0.0001, 0.086], ["Si", 0.2497, 0.2504, 0.0869], ["Si", 0.001, 0.4968, 0.0856], ["Si", 0.2513, 0.7487, 0.085], ["Si", 0.5006, 0.9977, 0.0858], ["Si", 0.7538, 0.2469, 0.0849], ["Si", 0.5002, 0.4996, 0.0858], ["Si", 0.7497, 0.7484, 0.0879], ["Si", 0.1242, 0.3696, 0.0411], ["Si", 0.374, 0.1247, 0.0441], ["Si", 0.1224, 0.8729, 0.0429], ["Si", 0.3734, 0.6213, 0.04], ["Si", 0.6286, 0.3742, 0.043], ["Si", 0.8782, 0.1225, 0.0391], ["Si", 0.6259, 0.8683, 0.0429], ["Si", 0.8706, 0.622, 0.0449], ["Si", 0.0301, 0.223, 0.9949], ["Si", 0.2353, 0.0133, 0.0017], ["Si", 0.9771, 0.76, 0.0024], ["Si", 0.2657, 0.4734, 0.9972], ["Si", 0.4838, 0.2672, 0.0022], ["Si", 0.7671, 0.9722, 0.9996], ["Si", 0.5271, 0.7205, 0.9991], ["Si", 0.7416, 0.5098, 0.999], ["O", 0.4126, 0.6219, 0.8817], ["O", 0.5498, 0.1371, 0.5922], ["O", 0.0933, 0.9603, 0.6797], ["La", 0.3814, 0.3509, 0.9044], ["Hf", 0.5726, 0.6106, 0.9115], ["La", 0.7565, 0.6658, 0.8049], ["O", 0.4622, 0.0079, 0.479], ["O", 0.5669, 0.554, 0.7958], ["La", 0.2663, 0.45, 0.7969], ["O", 0.5617, 0.3615, 0.5502], ["O", 0.915, 0.1175, 0.5559], ["O", 0.3089, 0.8231, 0.6485], ["La", 0.3681, 0.0305, 0.6226], ["La", 0.5568, 0.53, 0.7157], ["O", 0.4488, 0.7068, 0.7232], ["O", 0.0517, 0.6981, 0.6865], ["O", 0.7701, 0.2813, 0.4787], ["La", 0.9051, 0.8482, 0.6997], ["O", 0.6258, 0.3282, 0.6963], ["O", 0.0628, 0.8501, 0.7628], ["O", 0.8051, 0.4088, 0.7699], ["O", 0.8813, 0.0631, 0.8854], ["O", 0.8026, 0.9989, 0.7395], ["O", 0.0203, 0.6971, 0.9583], ["La", 0.6893, 0.9843, 0.6186], ["O", 0.4131, 0.8856, 0.5622], ["O", 0.2178, 0.5033, 0.949], ["Hf", 0.9527, 0.3685, 0.8091], ["La", 0.5793, 0.8798, 0.7244], ["La", 0.2385, 0.9692, 0.5158], ["O", 0.0113, 0.2061, 0.6994], ["O", 0.0295, 0.034, 0.4787], ["O", 0.8733, 0.8665, 0.9867], ["La", 0.0052, 0.4896, 0.9124], ["O", 0.7427, 0.7206, 0.4816], ["O", 0.3016, 0.7769, 0.4753], ["La", 0.0983, 0.1205, 0.8909], ["La", 0.6063, 0.154, 0.5237], ["La", 0.7611, 0.0261, 0.8172], ["O", 0.1361, 0.1172, 0.9823], ["O", 0.5331, 0.2187, 0.9565], ["O", 0.5215, 0.0401, 0.6792], ["La", 0.247, 0.7679, 0.9176], ["La", 0.7988, 0.2129, 0.722], ["Hf", 0.0592, 0.7303, 0.8133], ["O", 0.1014, 0.3821, 0.8545], ["O", 0.1799, 0.0231, 0.5849], ["O", 0.7026, 0.6924, 0.8824], ["O", 0.2155, 0.2176, 0.482], ["O", 0.9903, 0.273, 0.9479], ["O", 0.6125, 0.1728, 0.7764], ["O", 0.1671, 0.0687, 0.826], ["O", 0.7806, 0.6831, 0.7301], ["La", 0.4878, 0.0126, 0.9232], ["La", 0.439, 0.7506, 0.8152], ["O", 0.3113, 0.9442, 0.9648], ["O", 0.489, 0.7604, 0.9508], ["La", 0.007, 0.1085, 0.629], ["O", 0.7931, 0.1553, 0.6471], ["O", 0.6879, 0.9583, 0.5388], ["O", 0.9218, 0.1911, 0.7949], ["O", 0.132, 0.6297, 0.445], ["La", 0.1452, 0.6049, 0.5272], ["La", 0.0841, 0.0738, 0.7577], ["O", 0.9799, 0.4809, 0.4795], ["La", 0.1941, 0.3281, 0.6955], ["La", 0.9372, 0.528, 0.712], ["La", 0.7562, 0.2281, 0.9187], ["La", 0.6756, 0.3372, 0.6217], ["O", 0.6262, 0.1309, 0.4413], ["O", 0.0994, 0.9192, 0.9096], ["O", 0.6007, 0.6606, 0.5572], ["O", 0.3826, 0.9224, 0.767], ["O", 0.4086, 0.322, 0.8314], ["La", 0.8992, 0.9169, 0.5335], ["La", 0.6256, 0.3536, 0.8221], ["O", 0.3746, 0.419, 0.7332], ["O", 0.0977, 0.3915, 0.5625], ["O", 0.965, 0.585, 0.7992], ["O", 0.0803, 0.4506, 0.6539], ["La", 0.1137, 0.8007, 0.6167], ["O", 0.9116, 0.9111, 0.6153], ["O", 0.8409, 0.3762, 0.8625], ["O", 0.632, 0.8121, 0.6548], ["O", 0.301, 0.5908, 0.5758], ["O", 0.3751, 0.3807, 0.45], ["O", 0.3199, 0.2391, 0.6433], ["O", 0.1011, 0.8161, 0.5366], ["O", 0.6235, 0.1418, 0.8699], ["La", 0.9892, 0.2679, 0.5131], ["O", 0.8318, 0.464, 0.651], ["O", 0.3785, 0.3719, 0.9875], ["O", 0.8782, 0.8824, 0.4465], ["O", 0.2343, 0.6738, 0.7941], ["O", 0.8996, 0.8269, 0.8307], ["La", 0.37, 0.0882, 0.8202], ["O", 0.3297, 0.1522, 0.8968], ["La", 0.4709, 0.6999, 0.6159], ["La", 0.5335, 0.7965, 0.5082], ["La", 0.3649, 0.3929, 0.5886], ["O", 0.0841, 0.401, 0.7606], ["O", 0.3919, 0.896, 0.8697], ["La", 0.6988, 0.5085, 0.519], ["O", 0.5825, 0.4305, 0.8992], ["O", 0.2704, 0.1783, 0.7517], ["O", 0.9959, 0.6316, 0.5817], ["O", 0.8091, 0.4585, 0.9573], ["O", 0.8346, 0.3909, 0.5658], ["O", 0.6277, 0.6078, 0.9816], ["O", 0.7075, 0.0167, 0.9552], ["Hf", 0.9685, 0.4683, 0.6037], ["La", 0.2444, 0.7957, 0.7208], ["O", 0.4953, 0.4889, 0.6362], ["La", 0.9067, 0.8488, 0.9042], ["La", 0.4665, 0.2043, 0.7203], ["O", 0.5301, 0.5621, 0.4724], ["O", 0.0826, 0.6818, 0.8755], ["O", 0.6339, 0.8489, 0.8]]}, "definitions": "The barrier for holes is the channel's valence edge less the insulator's, and that for electrons is the insulator's conduction edge less the channel's. By our own rule, the glass's valence edge passes over one filled level for every 20 anions, which in oxides usually puts it 0.2 to 0.7 eV under the highest, and with nitrogen can put it further. Its conduction edge passes over up to as many empty levels that are spread over fewer than ten atoms.", "run_times": ["r²SCAN and HSE06 on the channel's crystal in our DFT code (8 atoms): 26 s on 16 vCPUs (Intel Xeon).", "melt, quench and vibrations of the glass with PET-MAD, 6 runs (92 atoms): 702 to 2,034 s each on 4 vCPUs (AMD EPYC, Intel Xeon).", "r²SCAN relaxation of the glass in our DFT code, 6 runs (92 atoms): 170 to 773 s each on 16 vCPUs (AMD EPYC, Intel Xeon).", "levels of the glass in our DFT code, once with HSE06 and twice with dielectric-dependent PBE0, 6 runs (92 atoms): 469 to 843 s each on 16 vCPUs (AMD EPYC, Intel Xeon).", "melt and quench of the insulator on the channel with PET-MAD, 10 runs (206 atoms): 466 to 1,811 s each on 16 vCPUs (AMD EPYC, Intel Xeon).", "r²SCAN relaxation of the stack in our DFT code, 10 runs (206 atoms): 131 to 297 s each on 16 vCPUs (AMD EPYC, Intel Xeon)."]}